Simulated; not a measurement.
{"formula": "LaFe2Si2", "space_group": "I4/mmm", "property": "surface energy and work function", "of": {"face": "(0 0 1)", "terminations": ["Si, with 2 Fe at 1.20 Å beneath it as cut", "La, with Si at 1.33 Å beneath it as cut"]}, "method": {"name": "r²SCAN on a slab", "program": "dft", "known_error": "In our r²SCAN tests on four faces of Fe and Ni, work functions were 0.25 to 1.0 eV too low, and Fe's mean surface energy matched measurement; other magnets' are untested."}, "notes": ["The slab was started in the crystal's magnetic order, and no other was tried at the face.", "The surface stress is rough: in our test on one face of a metal, it went from 0.8 to 1.9 N/m with the mesh and the thickness.", "The moments are sizes, for each element's outermost atoms, however deep those lie. Each is within a sphere whose radius is about 0.4 of its atom's shortest bond, so a change in that bond at the face changes the value by that alone.", "The slab's two sides differ, so its energy and stress are their means, and any pair of numbers is in the order of the terminations.", "The slab is bare and stoichiometric. A learned potential (PET-OMat) chose its cut and starting positions, from which r²SCAN relaxed it, with its middle held. A reconstruction may have been missed, and no other thickness was tried.", "The remaining notes are on the crystal's structure and ground state.", "r²SCAN puts the magnetic metals Cr, Fe and Co too low in energy beside many of their compounds, so one that has been made can seem unstable, most of all where that element is among its competing phases.", "r²SCAN can give a metal moments that are too large, or that the real one lacks, and can choose the wrong order."], "caution": "The crystal's structure or ground state is in some doubt; see the notes after the results.", "structure": {"cell": {"a": 4.116, "c": 10.124}, "sites": [["La", "2a", 0, 0, 0], ["Fe", "4d", 0, 0.5, 0.25], ["Si", "4e", 0, 0, 0.3687]], "relaxed_in": "r²SCAN", "starting_structure": "a calculated one from the Materials Project", "slab": {"atoms": 30, "thickness_A": 15.2, "surface_cell": {"a": 5.91, "b": 5.73, "gamma": 90.0}}}, "values": {"mean_surface_energy_J_per_m2": 1.5, "work_function_eV": [5.01, 2.21], "mean_tensile_surface_stress_averaged_over_directions_N_per_m": 0.2, "outer_atoms_move_out_from_slab_middle_A": [{"Si": -0.29}, {"La": -0.24}], "moment_within_spheres_of_topmost_atoms_μB": [{"Fe": 2.15}, {"Fe": 2.33}], "their_moment_within_spheres_in_the_crystal_μB": [{"Fe": 2.43}, {"Fe": 2.43}]}, "ground_state": {"method": "r²SCAN", "program": "dft", "energy_above_hull_meV_per_atom": 26, "magnetic_order": "antiferromagnetic"}, "notes_on_the_results": {"notes": ["The cut breaks 23.6 La–Fe (3.26 Å), 23.6 La–Si (3.16 to 3.24 Å) and 5.9 Si–Si (2.66 Å) bonds per nm², for the two new faces together.", "Another cut of this face gives 1.42 J/m².", "The remaining notes are on the crystal's structure and ground state.", "In its magnetic order, a distortion strains the crystal by up to 1.6%, which is averaged out in the structure that is given."]}, "run_times": {"this_property": ["The learned potential PET-OMat, first guess at the structure, which DFT may not use (10 atoms): 9 s on 4 vCPUs (AMD EPYC).", "The learned potential PET-OMat, screening and relaxations of candidate slabs, 3 runs (at most 96 atoms): from 49 s (1 face) to 3.3 min (12 faces) on 16 vCPUs, summing to 5.1 min.", "r²SCAN relaxation in a fixed cell, 5 runs (spin-polarised, cell with vacuum): from 48 s (30 atoms, 49 k-points, 5 steps) to 4.7 min (60 atoms, 20 k-points, 10 steps) on 16 vCPUs (AMD EPYC), summing to 9.6 min.", "r²SCAN single point, 9 runs (spin-polarised): from 34 s (10 atoms, 1,300 k-points) to 3.6 min (60 atoms, 35 k-points, cell with vacuum) on 16 vCPUs, summing to 14 min.", "Together these used 7.6 vCPU-hours.", "These runs were for 5 cuts of its faces together."]}}